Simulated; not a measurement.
{"subject": "Diffusion of one Os adatom on bare anatase TiO₂(101)", "series": ["Adatoms on bare anatase TiO₂(101), in which the adatom changes", "Os adatoms on bare faces of compounds and semiconductors, in which the substrate changes"], "substrate": "The cell has Ti₄₈O₉₆ and one adatom, in 11.33 × 10.25 Å at 90°, and is 28.3 Å high. The slab was cut from the bulk crystal, with 4 corrugated layers, of which the lowest is held. Its back is bare. Its lattice constants are r²SCAN+rVV10's. The clean slab was relaxed in each semilocal method, also from one random shake, which found nothing lower by over 0.02 eV.", "method": {"r²SCAN+rVV10": "Plane-wave PAW in the DFT code, with a cutoff of 570 eV (the middle of a smooth one), 2 × 2 k-points shifted off Γ, Gaussian smearing of 0.01 eV extrapolated to zero, and a dipole correction. Spin is collinear, with a free moment. Each site and saddle is converged to 0.03 eV/Å on DFT's own forces, and each saddle's DFT curvature along its path is negative or nearly zero, unless a doubt says otherwise. Forces had an SCF tolerance of 1e-6 eV an atom, which is looser than the default. Each energy had the default, and the program's search for lower electronic states.", "rev-vdW-DF2": "Converged in the same way in the same cell, with a cutoff of 510 eV. Its points began at r²SCAN+rVV10's, and it had no search of its own for other sites or paths.", "PBEsol": "Converged in the same way in the same cell, with a cutoff of 510 eV. Its points began at r²SCAN+rVV10's, and it had no search of its own for other sites or paths.", "HSE06+D3(BJ)": "Single points on r²SCAN+rVV10's structures, at 510 eV, with the search for lower electronic states. D3 has its published weights, under which its coefficients can jump along a path, so the barriers are HSE06's without it. Only each route's highest saddle was repeated.", "search": "The learned potential PET-MAD-S v1.6.0 and then PET-OMat-S v1.0.0, corrected to this case's 278 r²SCAN+rVV10 points, proposed the structures. From 14 unlike places it found 21 sites and traced 83 paths between sites. Exchange with the surface's atoms isn't covered. Every energy here is DFT's, but which sites a saddle joins, and the stability of each point in other directions, rest on that corrected potential. Routes that stop at a minimum beneath the surface weren't sought.", "left_out": "The energies have no zero-point or thermal part, and no spin–orbit coupling. The cell is neutral, and the surface has no defects but those named."}, "known_errors": ["Against 87 measured barriers on flat faces, mostly of metals, r²SCAN+rVV10's median error is 26% (0.08 eV), more often too high than too low, which misses our mark of 20%. Between cases that share an adatom or a substrate and differ by over 0.1 eV, it has the right order in 169 of 186 pairs, with a mean error of 47% of the mean difference. The measurements have errors too, and those of different laboratories sometimes differ severalfold. Only 9 of them aren't on metals (Ge(001), Si(001), TiO2(110), graphene), and there the median error is 31% (0.09 eV), or 26% in PBEsol.", "Against 26 measured adsorption energies of metal atoms, nearly all on metals, r²SCAN+rVV10's median error is 26% (0.53 eV; always guessing the measured median gives 15%), and it binds too strongly in 21. That misses our mark of 10%.", "A harder search from other starts, begun on another potential, was made for 19 random cases of this sort (4 slower ones, on the less symmetric faces above all, had not ended, and may do worse). It changed 1 of 18 barriers by over 0.03 eV (+0.12 eV), and 3 more had a value in only one of the searches. Rearranged structures are only met by chance, and it met one over 0.1 eV below the usual search's lowest in 4 of those cases. In one its lowest site was 0.1 eV (3%) lower.", "Thicker or wider slabs of this sort weren't tried with an adatom."], "meanings": "An adsorption energy is from the clean slab and the free atom, and is negative where the atom binds. A barrier for hopping is the highest saddle on the lowest route that was found from the adatom's lowest site to a copy of it, less that site's energy. A structure counts as rearranged, and not as a site, if an atom of the slab has left its place, or if the adatom lies over 2 Å below where it would touch the slab from above (by covalent radii).", "doubts": ["Some of these results are doubtful; see the notes after them."], "energies_eV": {"adsorption energy": {"r²SCAN+rVV10": -3.686, "rev-vdW-DF2": -4.105, "PBEsol": -5.03, "HSE06+D3(BJ)": -3.208}}, "not_found": ["r²SCAN+rVV10 has no barrier for hopping in the easiest direction, as its search ended with no route whose site and highest saddle it had both matched to converged ones."], "agreement_between_methods": ["The adsorption energy spans 1.822 eV among these 4 methods, or 45% of their mean size.", "They agree on the sign of each energy that more than one of them gives."], "sites_and_saddles_in_r²SCAN+rVV10": {"lowest site": {"nearest_neighbours_A": "1 O at 1.96, 2 O at 2.01, 1 O at 2.08, 1 Ti at 2.56, 1 Ti at 2.57, 1 Ti at 2.65, 1 Ti at 2.66", "height_over_the_clean_slab's_outermost_atom_A": -0.18, "most_displaced_atom_of_the_slab": "O, by 0.68 Å", "adatom's_Bader_charge_e": 0.72, "adatom's_Hirshfeld_moment_muB": 0.0, "highest_filled_and_lowest_empty_level_at_the_sampled_k_points_from_the_vacuum_eV": {"r²SCAN+rVV10": [-5.52, -4.83], "HSE06+D3(BJ)": [-5.94, -4.42]}, "atoms_around_the_adatom_A": "Os 0.00 0.00 0.00; O 0.00 1.87 -0.57; O -1.99 0.12 0.22; O 1.99 0.12 0.22; O 0.00 -2.07 -0.21; Ti 1.91 -1.51 -0.80; Ti -1.92 -1.51 -0.80; Ti 1.87 1.38 -1.27; Ti -1.88 1.38 -1.27; O 2.09 -0.56 -2.28; O -2.09 -0.56 -2.28; O 1.93 3.25 -0.58; O -1.93 3.25 -0.58; Ti 0.00 3.79 -0.60; Ti 0.00 -3.78 -1.22; O 1.73 1.75 -3.21; O -1.74 1.75 -3.21; O 1.89 -3.42 -1.30; O -1.89 -3.42 -1.30; O 0.00 -0.42 -4.16"}}, "clean_surface": {"band_edges_on_a_Γ_centred_2x2_mesh_from_the_vacuum_eV": {"r²SCAN+rVV10": [-7.74, -4.99], "HSE06+D3(BJ)": [-8.47, -4.58]}, "the_same_at_the_k_points_of_the_adatom's_runs,_which_can_miss_the_edges": {"r²SCAN+rVV10": [-7.77, -4.86], "HSE06+D3(BJ)": [-8.5, -4.44]}}, "free_atom": {"moment_muB": {"r²SCAN+rVV10": 4.0, "rev-vdW-DF2": 4.0, "PBEsol": 4.0, "HSE06+D3(BJ)": 4.0}}, "notes_on_the_results": {"doubts": ["The search in r²SCAN+rVV10 stopped at its limit of paths or time, with rival routes untraced, so a barrier may be too high.", "At the lowest site the atom lies within the top layers, with six or more of their atoms around it, so it is no ordinary adatom."]}, "run_times": ["r²SCAN+rVV10 relaxation of a clean slab (144 atoms): 575 s on 16 vCPUs (Intel Xeon).", "search for sites and paths on the learned potential PET-MAD-S v1.6.0 (145 atoms): 853 s on 16 vCPUs (Intel Xeon).", "r²SCAN+rVV10 single points that steer the search in the DFT code, 14 runs (145 atoms): 499 to 1,678 s each on 16 vCPUs (AMD EPYC, AMD EPYC 9755, Intel Xeon, Intel Xeon 6975P-C, Intel Xeon Platinum 8488C).", "search for sites and paths on the learned potential PET-OMat-S v1.0.0, corrected to the DFT points so far, 11 runs (145 atoms): 3,240 to 13,734 s each on 16 vCPUs (AMD EPYC, Intel Xeon).", "r²SCAN+rVV10 points that settle a minimum, and its search for lower states, in the DFT code (145 atoms): 1,814 s on 16 vCPUs (Intel Xeon).", "r²SCAN+rVV10 points that settle a saddle, and its search for lower states, in the DFT code, 2 runs (145 atoms): 1,824 to 2,284 s each on 16 vCPUs (AMD EPYC, Intel Xeon).", "r²SCAN+rVV10 single points that steer the search in the DFT code, 16 runs (145 atoms): 25 to 91 s each on one H100.", "r²SCAN+rVV10 points that settle a saddle, and its search for lower states, in the DFT code, 19 runs (145 atoms): 74 to 461 s each on one H100.", "r²SCAN+rVV10 points that settle a minimum, and its search for lower states, in the DFT code, 6 runs (145 atoms): 103 to 168 s each on one H100.", "r²SCAN+rVV10 single point of a clean slab, with the search for lower states, in the DFT code (144 atoms): 631 s on 16 vCPUs (Intel Xeon).", "r²SCAN+rVV10 states of a free atom in the DFT code (1 atoms): 363 s on 8 vCPUs (AMD EPYC).", "r²SCAN+rVV10 single point of a clean slab, for its band edges, in the DFT code (144 atoms): 10 s on one H200.", "rev-vdW-DF2 relaxation of a clean slab, 2 runs (144 atoms): 95 to 493 s each on 16 vCPUs (AMD EPYC 9755, Intel Xeon).", "rev-vdW-DF2 single point of a clean slab, with the search for lower states, in the DFT code (144 atoms): 409 s on 16 vCPUs (Intel Xeon).", "rev-vdW-DF2 states of a free atom in the DFT code (1 atoms): 53 s on 8 vCPUs (AMD EPYC).", "rev-vdW-DF2 points that settle a minimum, and its search for lower states, in the DFT code (145 atoms): 80 s on one H100.", "PBEsol relaxation of a clean slab, 2 runs (144 atoms): 51 to 389 s each on 16 vCPUs (AMD EPYC 9755).", "PBEsol single point of a clean slab, with the search for lower states, in the DFT code (144 atoms): 182 s on 16 vCPUs (Intel Xeon 6975P-C).", "PBEsol states of a free atom in the DFT code (1 atoms): 35 s on 8 vCPUs (AMD EPYC).", "PBEsol points that settle a minimum, and its search for lower states, in the DFT code (145 atoms): 50 s on one H100.", "HSE06+D3(BJ) single point of a clean slab, with the search for lower states, in the DFT code (144 atoms): 79 s on one H100.", "HSE06+D3(BJ) states of a free atom in the DFT code (1 atoms): 298 s on 8 vCPUs (AMD EPYC 9755).", "HSE06+D3(BJ) single point of a clean slab, for its band edges, in the DFT code (144 atoms): 15 s on one H100.", "HSE06+D3(BJ) single points, with the search for lower states, in the DFT code (145 atoms): 103 s on one H100."]}